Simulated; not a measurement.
{"formula": "Y3ScO6", "space_group": "Cmc2_1", "property": "spin–orbit splittings at the band edges", "method": {"name": "r²SCAN with spin–orbit coupling", "program": "dft", "known_error": "In our tests on 11 semiconductors with no atom heavier than tellurium, r²SCAN's split-off energies were typically 5% under the measured ones (in Carrier and Wei, arXiv:cond-mat/0403409), while its gaps are usually too narrow, and its spin splittings have had only one test against measurement (Sakano et al., arXiv:1205.3005)."}, "notes": ["The bands, and so the gap, were made self-consistent with spin–orbit coupling, with no atom moved.", "Coordinates of k are in the reciprocal axes of the conventional cell.", "The remaining notes are on the crystal's structure and ground state.", "The gap in r²SCAN is typically 20 to 30% too narrow, by our tests."], "caution": "The crystal's structure or ground state is in some doubt; see the notes after the results.", "structure": {"cell": {"a": 8.909, "b": 10.938, "c": 5.533}, "sites": [["Y", "4a", 0, 0.1028, 0], ["Y", "8b", 0.1998, 0.3874, 0.053], ["Sc", "4a", 0, 0.3388, 0.57], ["O", "4a", 0, 0.2775, 0.2254], ["O", "4a", 0, 0.4825, 0.8346], ["O", "8b", 0.1557, 0.2477, 0.7494], ["O", "8b", 0.1608, 0.0147, 0.2743]], "relaxed_in": "r²SCAN", "starting_structure": "a calculated one from the Alexandria database"}, "values": {"r²SCAN_gap_without_the_coupling_eV": 4.3, "r²SCAN_gap_with_the_coupling_eV": 4.3, "valence_top_at": "near k = (0.17, 1, 0)", "conduction_bottom_at": "near k = (0.17, 1, 0)", "valence_spin_splitting_meV": 4, "conduction_spin_splitting_meV": 0, "conduction_spin_splitting_coefficient_α_eV_Å": "under 0.05"}, "ground_state": {"method": "r²SCAN", "program": "dft", "energy_above_hull_meV_per_atom": 66, "magnetic_order": "none"}, "notes_on_the_results": {"notes": ["Without the coupling, neither edge is a threefold level that lies clear of the other bands, so no split-off energy is given.", "Spins at the valence edge: the band's two branches lie 4.3 meV apart. The edge lies 0.117 Å⁻¹ from the zone-boundary point k = (0, 1, 0), where time reversal makes them meet, and 4.5 meV higher than the band there. That is more than the splitting, so the edge has been moved by something else, and no linear coefficient describes it.", "Spins at the conduction edge: the band's two branches lie within 1 meV of each other. Near the zone-boundary point k = (0, 1, 0) they have no splitting that is linear in k, or one with a coefficient under 0.05 eV Å.", "The remaining notes are on the crystal's structure and ground state.", "The crystal lies 66 meV per atom above another structure of this formula, one built by analogy with a form of Ho₃ScO₆, in space group R-3."]}, "run_times": {"this_property": ["r²SCAN+SOC single point with band energies (20 atoms, 36 k-points, with a search for the band edges over many further k-points): 41 s on 16 vCPUs (AMD EPYC)."]}}